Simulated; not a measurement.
{"formula": "CsKCa2As2", "space_group": "P4mm", "property": "band gap", "method": {"name": "HSE06, without phonons or spin–orbit coupling, but for the values that name the coupling", "program": "dft", "known_error": "In our tests on 150 semiconductors to which it gave 1 to 4 eV, HSE06 missed the measured gap by 0.3 eV on average, and was up to about 1 eV too narrow in ionic ones."}, "values": {"band_gap_eV": 1.93, "gap_type": "indirect", "valence_top_at": "M", "conduction_bottom_at": "Γ", "least_direct_gap_eV": 2.26, "least_direct_gap_at": "Γ", "band_gap_with_spin_orbit_eV": 1.91}, "structure": {"cell": {"a": 5.12, "c": 7.951}, "sites": [["Cs", "1a", 0, 0, 0], ["K", "1b", 0.5, 0.5, 0.2531], ["Ca", "2c", 0.5, 0, 0.6253], ["As", "1a", 0, 0, 0.4423], ["As", "1b", 0.5, 0.5, 0.8122]], "relaxed_in": "r²SCAN+rVV10", "starting_structure": "a calculated one from the Open Quantum Materials Database"}, "ground_state": {"method": "r²SCAN+rVV10", "program": "dft", "energy_above_hull_meV_per_atom": 13, "band_gap_eV": 1.69, "magnetic_order": "none"}, "notes_on_the_results": {"notes": ["The gap with spin–orbit coupling is HSE06's, less the 0.02 eV that the coupling takes from the gap in r²SCAN on this structure."]}, "run_times": {"this_property": ["HSE06 single point with band energies (6 atoms, 75 k-points, bands at 5 k-points): 32 s on 16 vCPUs (Intel Xeon).", "r²SCAN single point, 2 runs (6 atoms): 8 s (75 k-points) and 10 s (192 k-points) on 4 vCPUs (Intel Xeon).", "r²SCAN single point with band energies, 2 runs (6 atoms, 75 k-points): 9 s (bands at 6 k-points) and 11 s (bands at 39 k-points) on 4 vCPUs (Intel Xeon).", "r²SCAN+SOC single point with band energies (6 atoms, 75 k-points, with a search for the band edges over many further k-points): 26 s on 16 vCPUs (Intel Xeon).", "Together these used 18 vCPU-minutes.", "Of these, the runs added for a study of the band edges with spin–orbit coupling (methods run: r²SCAN, r²SCAN+SOC) used 9.5 vCPU-minutes.", "A calculation may also rest on runs that weren't added for it."]}}